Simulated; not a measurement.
{"material": "AgMg(110) on B-ended ScB₂(11−21) (aluminium diboride structure)", "family": "metal films on borides", "design": {"metal": "AgMg(110)", "substrate": "ScB2(11-21):B"}, "interface": "AgMg(110) on B-ended ScB₂(11−21) (aluminium diboride structure)", "metal_structure": "caesium chloride", "model": "A clean film on a clean face, at 0 K. It is strained to a common cell with at least six of its atoms to a layer, and never to a smaller one or a multiple of that, even where the two lattices match, so it usually meets the face at many different sites. The work of adhesion is the work to part them, or twice the metal's surface energy if that is less. The contact angle follows from it by the Young–Dupré equation.", "method": "r²SCAN+rVV10 with PAW at 450 eV, in the DFT code. The learned potential PET-MAD searched for the face's reconstruction and the film's placing, and DFT relaxed the lowest that it found, with the ceramic's lower half held and the film's outer layers rigid. There is no dipole correction. Each material's crystal and surface energy, and an insulator's band edges, were calculated once beforehand, and aren't among this design's timed runs.", "check_against_measurements": {"summary": "The work of adhesion was compared with published wetting, mostly read at second hand (Samsonov 1973, Passerone 2006 and 2007, and others). Nearly all is of liquid drops, whose works were divided by 0.78, the median ratio of the liquids' measured tensions to the calculated surface energies. On 18 pairs, changes were 1.21 J/m² off, against 1.36 for predicting none. All 18 were calculated to wet fully, though 13 were measured at over 90°, perhaps on oxidised faces. Each value is then twice the metal's surface energy, whatever the substrate. With one disputed pair, Cu on TiB₂, the method is no better than predicting no change. The height is unchecked. Those pairs are all on TiB₂, ZrB₂ and HfB₂, so the other borides are unchecked, as are films of Sb, Bi and compounds.", "properties": {"work of adhesion": {"bar": "missed, with an error in a change of 1.21 J/m² where at most 0.45 was allowed, and 55% of signs right where 80% were needed", "least_change_taken_as_resolved": "1.3 J/m²"}}}, "warnings": ["This face's ending names its highest atoms, or an ionic crystal's highest cation, which needn't make up its whole outer plane.", "The film is perfectly ordered, and none of its elements is let gather at a face. Its contact angle is only formal."], "caution": "Some of these results are doubtful; see the notes after them.", "work_of_adhesion_J_per_m2": 2.18, "work_to_part_J_per_m2": 2.74, "work_to_part_before_sides_relax_J_per_m2": 3.75, "work_to_part_by_PET_MAD_J_per_m2": 2.63, "given_back_as_sides_relax_J_per_m2": {"film": 0.6, "ceramic": 0.41}, "contact_angle_degrees": 0, "metal_surface_energy_J_per_m2": 1.09, "ceramic_surface_energy_mean_of_both_faces_J_per_m2": 3.21, "first_layer_above_highest_ceramic_atom_angstrom": 1.6, "first_layer_to_nearest_ceramic_atom": {"Ag–B": {"least_angstrom": 2.26, "mean_angstrom": 2.46, "film_atoms": 4, "film_atoms_near_the_least": 3, "near_means_within_angstrom": 0.35}, "Ag–Sc": {"least_angstrom": 2.87, "mean_angstrom": 3.03, "film_atoms": 4, "film_atoms_near_the_least": 3, "near_means_within_angstrom": 0.35}, "Mg–B": {"least_angstrom": 2.35, "mean_angstrom": 2.45, "film_atoms": 4, "film_atoms_near_the_least": 4, "near_means_within_angstrom": 0.35}, "Mg–Sc": {"least_angstrom": 3.09, "mean_angstrom": 3.15, "film_atoms": 4, "film_atoms_near_the_least": 4, "near_means_within_angstrom": 0.35}}, "in_the_top_angstrom_of_a_cell_of_the_bare_face": "2 B and 1 Sc", "area_angstrom2": 62.8, "film_principal_strains": [0.0147, 0.0129], "angle_as_laid_between_film_shortest_in_plane_bond_and_face_shortest_repeat_degrees": 35.2, "k_mesh": [5, 2, 1], "crystals": ["ScB₂ is indexed in P6/mmm, with a = 3.139 Å, c = 3.518 Å, as DFT relaxed it. It started from the Crystallography Open Database's entry 1510831, which PET-MAD relaxed first.", "AgMg is indexed in Pm-3m, with a = 3.288 Å, as DFT relaxed it. It started from the Crystallography Open Database's entry 1509456, which PET-MAD relaxed first."], "structure_relaxed_by_PET_MAD": {"cell_angstrom": [[4.715, 0.0, 0.0], [-0.023, 13.328, 0.0], [0.0, 0.0, 27.678]], "elements": ["B", "B", "B", "B", "B", "B", "Sc", "Sc", "Sc", "B", "B", "B", "B", "B", "B", "Sc", "Sc", "Sc", "B", "B", "B", "B", "B", "B", "Sc", "Sc", "Sc", "B", "B", "B", "B", "B", "B", "Sc", "Sc", "Sc", "B", "B", "B", "B", "B", "B", "Sc", "Sc", "Sc", "B", "B", "B", "B", "B", "B", "Sc", "Sc", "Sc", "Mg", "Mg", "Mg", "Mg", "Ag", "Ag", "Ag", "Ag", "Mg", "Mg", "Mg", "Mg", "Ag", "Ag", "Ag", "Ag", "Mg", "Mg", "Mg", "Mg", "Ag", "Ag", "Ag", "Ag", "Mg", "Mg", "Mg", "Mg", "Ag", "Ag", "Ag", "Ag"], "positions_angstrom": [[3.51, 13.141, 13.261], [1.899, 4.289, 13.243], [0.299, 8.742, 13.184], [1.258, 10.083, 13.19], [4.512, 1.2, 13.328], [2.871, 5.682, 13.294], [1.076, 12.548, 12.681], [4.22, 3.686, 12.703], [2.614, 8.134, 12.649], [2.345, 10.552, 11.936], [0.816, 1.656, 11.959], [3.912, 6.102, 11.927], [3.402, 12.024, 11.94], [1.848, 3.144, 11.952], [0.236, 7.576, 11.918], [4.679, 10.004, 11.173], [3.161, 1.114, 11.227], [1.556, 5.558, 11.198], [4.449, 12.403, 10.5], [2.889, 3.514, 10.504], [1.298, 7.959, 10.488], [2.337, 9.431, 10.489], [0.802, 0.548, 10.512], [3.922, 4.987, 10.505], [2.08, 11.852, 9.779], [0.523, 2.96, 9.788], [3.651, 7.402, 9.771], [3.379, 9.817, 9.064], [1.823, 0.932, 9.064], [0.244, 5.374, 9.064], [4.425, 11.298, 9.064], [2.868, 2.412, 9.064], [1.289, 6.855, 9.064], [1.04, 9.25, 8.363], [4.199, 0.364, 8.363], [2.619, 4.807, 8.363], [0.762, 11.668, 7.606], [3.921, 2.782, 7.606], [2.341, 7.225, 7.606], [1.804, 13.145, 7.607], [0.248, 4.26, 7.607], [3.383, 8.702, 7.607], [3.119, 11.11, 6.86], [1.563, 2.225, 6.86], [4.698, 6.668, 6.86], [4.503, 9.096, 6.289], [2.946, 0.211, 6.289], [1.367, 4.654, 6.289], [0.766, 10.481, 6.289], [3.925, 1.596, 6.289], [2.345, 6.038, 6.289], [0.547, 12.925, 5.5], [3.706, 4.04, 5.5], [2.126, 8.483, 5.5], [6.959, 1.718, 14.129], [7.388, 4.564, 15.44], [5.238, 6.319, 14.018], [8.198, 10.752, 14.152], [4.769, 2.645, 15.413], [3.065, 7.367, 15.394], [5.587, 9.238, 15.348], [4.664, 13.04, 15.345], [4.988, 1.014, 17.68], [5.001, 4.366, 17.566], [5.073, 7.604, 17.485], [5.008, 11.056, 17.44], [7.298, 2.592, 17.385], [7.377, 5.992, 17.772], [7.453, 9.364, 17.467], [7.277, 12.716, 17.261], [7.391, 1.004, 19.853], [7.385, 4.336, 19.853], [7.379, 7.668, 19.853], [7.373, 11.0, 19.853], [5.03, 2.67, 19.853], [5.025, 6.002, 19.853], [5.019, 9.334, 19.853], [5.013, 12.666, 19.853], [5.033, 1.004, 22.178], [5.028, 4.336, 22.178], [5.022, 7.668, 22.178], [5.016, 11.0, 22.178], [7.388, 2.67, 22.178], [7.382, 6.002, 22.178], [7.376, 9.334, 22.178], [7.37, 12.666, 22.178]]}, "structure_relaxed_by_DFT": {"cell_angstrom": [[4.715, 0.0, 0.0], [-0.023, 13.328, 0.0], [0.0, 0.0, 27.678]], "elements": ["B", "B", "B", "B", "B", "B", "Sc", "Sc", "Sc", "B", "B", "B", "B", "B", "B", "Sc", "Sc", "Sc", "B", "B", "B", "B", "B", "B", "Sc", "Sc", "Sc", "B", "B", "B", "B", "B", "B", "Sc", "Sc", "Sc", "B", "B", "B", "B", "B", "B", "Sc", "Sc", "Sc", "B", "B", "B", "B", "B", "B", "Sc", "Sc", "Sc", "Mg", "Mg", "Mg", "Mg", "Ag", "Ag", "Ag", "Ag", "Mg", "Mg", "Mg", "Mg", "Ag", "Ag", "Ag", "Ag", "Mg", "Mg", "Mg", "Mg", "Ag", "Ag", "Ag", "Ag", "Mg", "Mg", "Mg", "Mg", "Ag", "Ag", "Ag", "Ag"], "positions_angstrom": [[3.491, 13.16, 13.239], [1.894, 4.295, 13.214], [0.298, 8.747, 13.146], [1.259, 10.086, 13.172], [4.501, 1.224, 13.294], [2.856, 5.703, 13.284], [1.053, 12.558, 12.688], [4.207, 3.702, 12.693], [2.606, 8.142, 12.655], [2.329, 10.569, 11.908], [0.796, 1.676, 11.925], [3.901, 6.116, 11.908], [3.38, 12.044, 11.908], [1.835, 3.155, 11.917], [0.217, 7.585, 11.89], [4.672, 10.01, 11.176], [3.146, 1.113, 11.223], [1.552, 5.56, 11.198], [4.438, 12.409, 10.489], [2.886, 3.518, 10.49], [1.295, 7.964, 10.479], [2.329, 9.438, 10.479], [0.789, 0.552, 10.499], [3.917, 4.992, 10.494], [2.073, 11.853, 9.775], [0.518, 2.96, 9.783], [3.644, 7.404, 9.767], [3.379, 9.817, 9.064], [1.823, 0.932, 9.064], [0.244, 5.374, 9.064], [4.425, 11.298, 9.064], [2.868, 2.412, 9.064], [1.289, 6.855, 9.064], [1.04, 9.25, 8.363], [4.199, 0.364, 8.363], [2.619, 4.807, 8.363], [0.762, 11.668, 7.606], [3.921, 2.782, 7.606], [2.341, 7.225, 7.606], [1.804, 13.145, 7.607], [0.248, 4.26, 7.607], [3.383, 8.702, 7.607], [3.119, 11.11, 6.86], [1.563, 2.225, 6.86], [4.698, 6.668, 6.86], [4.503, 9.096, 6.289], [2.946, 0.211, 6.289], [1.367, 4.654, 6.289], [0.766, 10.481, 6.289], [3.925, 1.596, 6.289], [2.345, 6.038, 6.289], [0.547, 12.925, 5.5], [3.706, 4.04, 5.5], [2.126, 8.483, 5.5], [6.924, 1.749, 14.094], [7.342, 4.538, 15.429], [5.212, 6.344, 14.033], [8.137, 10.776, 14.169], [4.75, 2.636, 15.378], [3.011, 7.353, 15.383], [5.509, 9.199, 15.309], [4.583, 13.045, 15.342], [5.006, 1.024, 17.658], [4.996, 4.338, 17.545], [5.047, 7.618, 17.471], [5.007, 11.045, 17.4], [7.318, 2.554, 17.359], [7.36, 5.983, 17.752], [7.415, 9.387, 17.406], [7.306, 12.718, 17.355], [7.39, 1.002, 19.845], [7.384, 4.334, 19.845], [7.378, 7.666, 19.845], [7.373, 10.998, 19.845], [5.03, 2.668, 19.845], [5.024, 6.0, 19.845], [5.018, 9.332, 19.845], [5.012, 12.664, 19.845], [5.033, 1.002, 22.17], [5.027, 4.334, 22.17], [5.021, 7.666, 22.17], [5.015, 10.998, 22.17], [7.387, 2.668, 22.17], [7.381, 6.0, 22.17], [7.376, 9.332, 22.17], [7.37, 12.664, 22.17]]}, "work_of_adhesion_is_capped": "The calculated work to part is larger than the metal's own work of cohesion, so the work of adhesion is the latter. The work to part is the interface's, and a margin of under about 0.1 J/m² doesn't settle which would break first.", "notes_on_the_results": {"warnings": ["The first layer's atoms have moved sideways against one another by 1.2 Å in rms, so that layer has turned or rearranged under the rest of the film, and the results are for that structure. In PET-MAD this placing takes 2.63 J/m² to part, against a median of 2.41 for all 16.", "The ceramic's top, from which the height is taken, is at its highest B, and 0.20 Å above the bare face's. Of the atoms in its outer 1 Å, 4 of 6 B have risen by 0.12 to 0.20 Å and 1 of 3 Sc has sunk by 0.12 Å. The rest have kept their heights within 0.1 Å.", "Relaxed from where they part, the two sides would give 2.83 J/m². The work to part is less, since a side lies lower when it's relaxed as it was first made."]}, "run_times": ["search of a film's placings with PET-MAD (86 atoms): 84 s on 16 vCPUs (AMD EPYC).", "r²SCAN+rVV10 relaxation of a slab, 5 runs (32 to 86 atoms): 55 to 604 s each on 16 vCPUs (Intel Xeon)."]}